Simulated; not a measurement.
{"material": "amorphous SiO₂/largely crystalline HfO₂ with an oxide layer of 75% Ce and 25% Al", "family": "dipole layers between amorphous silica and largely crystalline hafnia", "design": {"dopant": "Al", "codopant": "Ce", "share": 75}, "added_cations_1e14_per_cm2": {"Al": 1.81, "Ce": 5.44}, "method": "Learned potentials made this structure. NEP89 quenched the two films, and PET-MAD relaxed them, and then, with every mass set to 25 u, melted the middle of the stack at 5000 K, held it at 3200 K for 4.5 ps, cooled it to 1400 K in 9 ps and then to 100 K, and relaxed it. r²SCAN at 500 eV (PAW, Γ point, dipole correction) then relaxed it for up to 12 steps, towards 0.12 eV/Å. Atoms tagged 0 stayed where the potentials put them, and those tagged 2 moved as one body. The undoped stacks' and crystalline oxides' values were calculated beforehand in the DFT code, with the same PAW files. A threshold shift is the vacuum step of a blank, which is the same stack with a layer of HfO₂, less this stack's.", "check_against_measurements": "This method missed its check: for six elements, differences between mean shifts were 0.32 V off, where 0.25 was allowed and predicting no change gives 0.44. That supports a large change's direction, and not its size. The other quantities are unchecked. Measured with Al alone, in other stacks: +40 mV for each 10¹⁴/cm² (Suarez-Segovia et al., IEEE Electron Device Letters), and +0.12 V for 0.56 nm of its oxide (Zheng et al., IEEE Transactions on Electron Devices, 2022). No measured shift was compared for Ce.", "limits": "There is no silicon channel, gate metal or fixed charge, and the layer was put at the interface by hand. The potentials have no explicit long-range electrostatics. PET-MAD's energies favour large dipoles more than r²SCAN's do, so it probably exaggerates differences between layers. The slab's free faces can set its gap. The melt's height is fixed by an assumed volume for each oxide, which the added thickness mostly repeats.", "note": "This is one small glass. Its step scatters from glass to glass by 0.6 to 1.2 V, depending on the layer, so only the mean of many is a prediction. A state's shares are as the DFT code divides it among the atoms, and another division would give other shares.", "zero_of_the_shifts": "The blank only adds HfO₂ to HfO₂, which should shift nothing, yet its vacuum step lies 0.26 ± 0.05 V from that of the stack with no layer, for an unknown cause. So the zero of these shifts is unsure by about that much, and those from the blank were mostly more negative than the measured ones.", "threshold_shift_of_all_cells_V": {"mean": -0.369, "standard_error": 0.062, "cells": 121, "mean_from_the_stack_with_no_layer": -0.102}, "r2SCAN": {"vacuum_step_hafnia_less_silica_eV": -2.045, "slab_gap_eV": 1.74, "highest_filled_state_shares": {"O": 0.92, "Si": 0.01, "Hf": 0.01, "Ce": 0.05, "Al": 0.01}, "lowest_empty_state_shares": {"O": 0.03, "Si": 0.0, "Hf": 0.0, "Ce": 0.97, "Al": 0.0}, "threshold_shift_V": 1.069, "largest_force_left_eV_per_angstrom": 0.246, "dopants": {"Al": {"effective_coordination_number": 4.4, "oxygen_bond_angstrom": 1.809, "share_of_its_oxygens_on_Si": 0.0, "share_of_its_oxygens_on_Hf": 0.44}, "Ce": {"effective_coordination_number": 4.08, "oxygen_bond_angstrom": 2.177, "share_of_its_oxygens_on_Si": 0.35, "share_of_its_oxygens_on_Hf": 0.35}}, "Si_O_Si_bridges": 42, "oxygens_on_one_Si": 12, "O_O_bonds": 0}, "structure_from_the_learned_potentials": {"cell_angstrom": [10.5, 10.5, 29.0], "elements": "O O O O O O Si O Si Si Si O O O O O Si Si Si O O O O O O Si Si Si O O O Si O O O O Si O O O O Si O O O O Si Si O O Si Si O O Si O O O O O Si Si Si Si O O O Si O O O Si O O Hf O O Hf O Hf O O O Hf O Hf O O O O Hf O Hf Hf Hf Hf O O O O O O Hf O O O Hf O Hf O O O O Hf O O Hf Hf O O O Hf O O Hf O Hf O O O Hf Hf O O O Hf Hf O O O O Hf O O O O Ce Ce O O O O Al O Ce O O O O O Ce O Ce Ce O Al O", "tags": "10111001101101000101001001100010000101111001000010001111001111100101010121112212222122111221211121121122211112112222121221122112211122122111222111111111111111111111111", "positions_angstrom": [[5.994, 2.57, 11.298], [5.072, 6.774, 6.369], [5.643, 6.05, 9.792], [8.14, 2.76, 9.604], [1.495, 5.76, 12.268], [7.881, 7.636, 6.032], [1.552, 8.604, 6.375], [7.745, 1.248, 12.5], [4.133, 5.495, 9.703], [4.148, 9.952, 6.207], [6.673, 1.064, 11.32], [7.478, 7.585, 10.766], [2.979, 3.093, 6.276], [4.042, 2.763, 12.999], [3.766, 5.393, 8.099], [9.77, 1.144, 8.464], [4.413, 2.364, 6.508], [4.446, 9.628, 11.124], [8.202, 1.289, 8.868], [4.005, 4.062, 10.459], [1.189, 4.68, 7.858], [5.832, 3.13, 6.2], [9.338, 9.236, 11.499], [2.469, 7.542, 7.239], [9.342, 5.638, 5.311], [1.731, 6.829, 11.109], [10.384, 1.1, 14.97], [9.357, 4.074, 5.758], [6.7, 7.83, 8.224], [0.802, 9.751, 7.238], [0.928, 6.741, 9.718], [0.252, 5.694, 8.719], [4.373, 0.968, 5.66], [9.897, 6.681, 7.719], [2.63, 5.498, 5.776], [0.807, 0.307, 12.242], [3.447, 0.871, 8.661], [3.873, 8.678, 12.293], [0.678, 9.827, 9.767], [3.638, 0.294, 10.206], [9.883, 4.729, 9.703], [7.42, 2.819, 6.48], [1.883, 1.278, 8.478], [9.267, 6.874, 12.634], [0.444, 3.66, 5.67], [4.423, 2.023, 8.096], [1.805, 4.212, 6.402], [0.62, 0.262, 8.477], [5.588, 0.022, 11.837], [3.784, 10.035, 7.8], [9.432, 7.019, 6.179], [6.34, 7.835, 6.646], [1.464, 2.956, 12.723], [8.705, 4.027, 11.994], [6.25, 7.553, 9.741], [3.268, 6.568, 10.599], [8.34, 2.939, 5.072], [7.462, 1.465, 7.413], [7.407, 8.7, 13.186], [5.136, 8.665, 10.016], [4.788, 3.569, 11.821], [9.219, 3.511, 10.536], [8.35, 8.061, 12.039], [3.541, 6.37, 6.824], [8.438, 3.956, 7.156], [7.326, 0.428, 9.92], [2.795, 9.296, 5.502], [0.359, 1.88, 12.36], [5.598, 9.187, 6.082], [1.534, 5.661, 17.484], [0.24, 7.899, 5.635], [0.39, 9.542, 11.303], [7.918, 3.264, 21.91], [8.944, 10.236, 18.138], [2.663, 6.717, 19.741], [0.849, 8.783, 16.756], [7.917, 10.265, 21.911], [4.079, 1.51, 22.407], [5.867, 6.9, 14.694], [1.414, 6.759, 23.502], [7.961, 1.512, 23.867], [10.446, 6.761, 22.108], [10.445, 3.261, 22.11], [7.824, 3.238, 19.798], [2.708, 5.01, 23.878], [1.414, 3.259, 23.503], [6.802, 1.659, 19.084], [6.308, 4.96, 16.671], [9.761, 10.086, 14.802], [7.961, 5.011, 23.866], [6.668, 3.258, 23.497], [8.144, 4.814, 14.609], [9.331, 5.01, 22.395], [2.854, 3.364, 19.723], [5.286, 5.252, 18.274], [7.778, 10.418, 19.784], [0.268, 1.51, 23.923], [1.442, 5.08, 20.06], [9.556, 6.716, 18.424], [5.522, 1.509, 23.928], [3.82, 2.018, 15.796], [8.092, 7.491, 15.925], [1.414, 10.258, 23.503], [0.267, 5.011, 23.924], [2.668, 6.763, 21.921], [3.967, 5.091, 20.26], [0.101, 4.872, 18.62], [1.171, 2.931, 18.663], [2.614, 2.973, 14.41], [10.444, 10.259, 22.112], [0.686, 6.67, 14.866], [0.889, 0.12, 18.947], [5.192, 10.259, 22.115], [6.668, 6.758, 23.496], [2.709, 1.513, 23.88], [5.521, 8.508, 23.928], [5.122, 8.631, 18.245], [9.331, 1.51, 22.395], [1.355, 8.24, 19.631], [2.666, 3.264, 21.92], [7.919, 6.763, 21.91], [7.999, 6.674, 19.755], [3.241, 5.012, 14.851], [2.709, 8.512, 23.877], [4.081, 8.509, 22.406], [8.904, 8.543, 20.205], [10.345, 8.693, 18.397], [5.521, 5.009, 23.928], [7.96, 8.511, 23.865], [4.267, 3.453, 18.275], [2.652, 10.151, 19.756], [10.166, 1.585, 18.277], [0.267, 8.508, 23.925], [5.192, 3.259, 22.115], [5.443, 4.848, 12.597], [6.668, 10.258, 23.497], [9.332, 8.509, 22.395], [9.167, 4.991, 20.3], [9.117, 3.42, 18.284], [3.821, 8.455, 20.255], [5.193, 6.758, 22.114], [4.079, 5.009, 22.407], [2.666, 10.266, 21.921], [3.965, 6.848, 18.154], [1.31, 8.284, 11.772], [6.193, 9.389, 19.674], [5.254, 1.493, 16.992], [4.287, 6.665, 13.493], [3.457, 1.501, 20.271], [6.746, 1.688, 15.325], [5.975, 9.68, 16.73], [9.159, 1.558, 20.248], [7.162, 5.999, 15.532], [3.797, 10.206, 18.155], [1.35, 8.84, 14.742], [9.915, 1.715, 16.364], [6.521, 7.07, 18.5], [0.934, 4.058, 15.141], [10.25, 2.288, 10.925], [3.098, 7.92, 14.925], [7.568, 9.289, 15.185], [6.688, 4.862, 19.688], [10.217, 5.189, 13.486], [7.348, 2.969, 13.702], [9.825, 2.026, 13.699], [1.767, 5.536, 15.741], [1.499, 1.044, 14.83]]}, "structure_after_r2SCAN": {"cell_angstrom": [10.5, 10.5, 29.0], "elements": "O O O O O O Si O Si Si Si O O O O O Si Si Si O O O O O O Si Si Si O O O Si O O O O Si O O O O Si O O O O Si Si O O Si Si O O Si O O O O O Si Si Si Si O O O Si O O O Si O O Hf O O Hf O Hf O O O Hf O Hf O O O O Hf O Hf Hf Hf Hf O O O O O O Hf O O O Hf O Hf O O O O Hf O O Hf Hf O O O Hf O O Hf O Hf O O O Hf Hf O O O Hf Hf O O O O Hf O O O O Ce Ce O O O O Al O Ce O O O O O Ce O Ce Ce O Al O", "tags": "10111001101101000101001001100010000101111001000010001111001111100101010121112212222122111221211121121122211112112222121221122112211122122111222111111111111111111111111", "positions_angstrom": [[6.178, 2.572, 11.153], [5.072, 6.774, 6.369], [5.734, 6.094, 9.809], [8.231, 2.745, 9.618], [1.677, 5.758, 12.099], [7.881, 7.636, 6.032], [1.552, 8.604, 6.375], [7.832, 1.234, 12.583], [4.216, 5.567, 9.673], [4.148, 9.952, 6.207], [6.796, 1.066, 11.366], [7.74, 7.612, 10.559], [2.979, 3.093, 6.276], [4.355, 2.809, 12.924], [3.766, 5.393, 8.099], [9.77, 1.144, 8.464], [4.413, 2.364, 6.508], [4.484, 9.734, 11.222], [8.202, 1.289, 8.868], [4.144, 4.171, 10.501], [1.189, 4.68, 7.858], [5.832, 3.13, 6.2], [9.435, 9.304, 11.752], [2.469, 7.542, 7.239], [9.342, 5.638, 5.311], [1.843, 6.89, 11.005], [10.826, 1.264, 14.875], [9.357, 4.074, 5.758], [6.7, 7.83, 8.224], [0.802, 9.751, 7.238], [0.97, 6.757, 9.67], [0.252, 5.694, 8.719], [4.373, 0.968, 5.66], [9.897, 6.681, 7.719], [2.63, 5.498, 5.776], [1.026, 0.363, 12.152], [3.447, 0.871, 8.661], [3.81, 8.952, 12.47], [0.588, 9.809, 9.755], [3.688, 0.3, 10.204], [9.885, 4.753, 9.677], [7.42, 2.819, 6.48], [1.883, 1.278, 8.478], [9.424, 6.818, 12.46], [0.444, 3.66, 5.67], [4.423, 2.023, 8.096], [1.805, 4.212, 6.402], [0.62, 0.262, 8.477], [5.633, 0.13, 11.913], [3.784, 10.035, 7.8], [9.432, 7.019, 6.179], [6.34, 7.835, 6.646], [1.75, 3.051, 12.621], [8.913, 4.018, 11.958], [6.353, 7.592, 9.757], [3.372, 6.721, 10.466], [8.34, 2.939, 5.072], [7.462, 1.465, 7.413], [7.329, 8.408, 13.033], [5.281, 8.653, 10.294], [5.061, 3.619, 11.736], [9.355, 3.487, 10.492], [8.469, 7.985, 11.948], [3.541, 6.37, 6.824], [8.438, 3.956, 7.156], [7.402, 0.402, 9.96], [2.795, 9.296, 5.502], [0.643, 1.972, 12.266], [5.598, 9.187, 6.082], [2.222, 6.15, 17.071], [0.24, 7.899, 5.635], [0.457, 9.587, 11.315], [8.779, 3.891, 21.746], [9.794, 10.815, 18.046], [3.504, 7.359, 19.64], [1.624, 9.258, 16.489], [8.778, 10.892, 21.747], [4.94, 2.138, 22.244], [6.254, 6.743, 14.939], [2.275, 7.387, 23.339], [8.822, 2.14, 23.704], [11.307, 7.389, 21.945], [11.306, 3.888, 21.947], [8.673, 3.874, 19.613], [3.569, 5.637, 23.715], [2.275, 3.887, 23.339], [7.615, 2.272, 19.006], [7.269, 5.132, 16.92], [10.201, 10.256, 14.792], [8.822, 5.639, 23.702], [7.529, 3.886, 23.333], [8.588, 4.908, 14.532], [10.192, 5.638, 22.231], [3.607, 3.98, 19.58], [6.117, 5.814, 18.321], [8.618, 11.041, 19.641], [1.129, 2.137, 23.76], [2.28, 5.741, 19.781], [10.384, 7.358, 18.235], [6.382, 2.136, 23.765], [4.17, 2.496, 15.858], [8.653, 7.663, 15.617], [2.275, 10.886, 23.34], [1.128, 5.638, 23.761], [3.528, 7.391, 21.758], [4.794, 5.689, 20.128], [0.925, 5.485, 18.333], [1.974, 3.529, 18.495], [2.966, 3.17, 14.303], [11.305, 10.887, 21.948], [1.099, 7.077, 14.522], [1.775, 0.73, 18.685], [6.053, 10.887, 21.952], [7.529, 7.386, 23.333], [3.57, 2.14, 23.716], [6.382, 9.136, 23.764], [5.956, 9.14, 18.095], [10.192, 2.138, 22.232], [2.226, 8.878, 19.434], [3.527, 3.892, 21.756], [8.78, 7.391, 21.746], [8.874, 7.296, 19.605], [3.756, 5.173, 14.4], [3.57, 9.14, 23.713], [4.941, 9.137, 22.242], [9.784, 9.144, 20.074], [11.212, 9.31, 18.184], [6.382, 5.637, 23.764], [8.821, 9.139, 23.701], [5.004, 4.05, 18.155], [3.487, 10.762, 19.591], [10.979, 2.178, 18.106], [1.128, 9.136, 23.761], [6.053, 3.887, 21.952], [5.9, 4.807, 12.494], [7.529, 10.886, 23.334], [10.193, 9.137, 22.231], [10.026, 5.617, 20.118], [9.942, 4.028, 18.07], [4.688, 9.085, 20.106], [6.054, 7.386, 21.95], [4.94, 5.637, 22.243], [3.527, 10.893, 21.757], [4.769, 7.393, 18.045], [1.414, 8.327, 11.695], [7.081, 9.96, 19.443], [5.783, 2.113, 16.962], [4.936, 6.772, 13.447], [4.269, 2.116, 20.08], [7.081, 2.227, 15.333], [6.714, 9.971, 16.441], [10.022, 2.2, 20.073], [7.781, 6.103, 15.554], [4.664, 10.771, 18.009], [1.987, 9.048, 14.408], [10.551, 2.077, 16.216], [7.347, 7.597, 18.354], [1.48, 4.491, 14.986], [10.468, 2.338, 10.845], [3.525, 7.663, 14.925], [8.07, 9.43, 14.848], [7.51, 5.488, 19.739], [10.566, 5.298, 13.446], [7.572, 3.221, 13.524], [10.137, 2.098, 13.605], [2.446, 6.093, 15.325], [1.935, 1.207, 14.63]]}, "run_times": ["melt and quench of 2 cells with the learned potential PET-MAD, 64 runs (167 atoms): 2,063 to 5,557 s each on 4 vCPUs (AMD EPYC, Intel Xeon).", "r²SCAN relaxation, 128 runs (167 atoms): 404 to 10,695 s each on 16 vCPUs (AMD EPYC, Intel Xeon).", "HSE06 single point, 3 runs (167 atoms): 471 to 1,102 s each on 16 vCPUs (AMD EPYC, Intel Xeon)."]}